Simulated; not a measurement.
{"title": "On LaF₃(0001), one La atom takes 1 OCH₃ in exchange for the surface's halide", "sort": "ligand exchange", "process": "A model of a step in thermal atomic layer etching. Materials and reagents are varied systematically, so this pair needn't be a known or workable etch.", "surface": "LaF₃(0001). The reacting atom is one of the top La atoms, chosen for its low coordination. It starts with 9 F as neighbours, of which no F is terminal.", "notation": "Each energy is that of its equation's right side less the left, so it's negative where energy is released. What isn't in square brackets is a gas.", "series": [{"series": "On fluorides and fluorinated surfaces, a metal atom takes 1 OCH₃ in exchange for the surface's halide", "what_changes": "the surface", "here": "LaF₃(0001)"}, {"series": "On LaF₃(0001), one La atom takes 1 of an anionic ligand in exchange for the surface's halide", "what_changes": "the ligand", "here": "OCH₃"}, {"series": "On LaF₃(0001), one La atom takes one OCH₃ after another", "what_changes": "their number", "here": 1}], "method": {"slab": "The slab was cut from the crystal, at r²SCAN+rVV10's lattice, as a stoichiometric and nonpolar one whose ending the learned potential PET-MAD chose. Both its sides were relaxed in r²SCAN+rVV10 before its lowest atoms were held. For this record DFT relaxed all but the 24 held atoms of the slab's 108 (La₂₇F₈₁), in a periodic cell of 12.39 by 12.39 Å at 60° (1.33 nm²) that is 30 Å high.", "dft": "Plane-wave PAW DFT in our DFT code, with a cutoff of 570 eV (around which the plane waves fade out), the Γ point alone, Gaussian smearing of 0.02 eV and a dipole correction. Each gas is one molecule in a box, at the same cutoff. Structures were converged on r²SCAN+rVV10's own forces, to 0.03 eV/Å unless a doubt says otherwise, by our optimiser, in which a learned potential only chooses the next point. Each energy is then a single point with a search for lower electronic states, magnetic ones included. The values in HSE06-D3(BJ), rev-vdW-DF2, RPBE and ωB97M-V are such single points on r²SCAN+rVV10's structures, and not those methods' own minima or saddles. RPBE has no dispersion term, so can put a state that dispersion binds, as it does a large adsorbed molecule, far too high.", "search": "Each changed surface was searched with the potential PET-MAD-S 1.6, learned from r²SCAN without spin, with D3(BJ) added, in 144 to 480 relaxations from random starts, short hot dynamics, ligands placed anew and hops of anions. Only forms in which every ligand is whole and bonded to the reacting atom, and no other metal atom has moved by over 1.6 Å, were counted. Those counts include a deeper search, from new starts and with more moves of anions, for the surface without its La atom and 3 F. The vacancy was also searched without the limit on moves, which gained 0.1 eV at most. Molecules' shapes and spins were searched with the learned potential OrbMol-v2. DFT relaxed the lowest one or few of each, and its own lowest is given. A lower form may exist.", "crystal": "The bulk crystal is LaF₃ in the space group P-3c1, relaxed in r²SCAN+rVV10, with a 4×4×3 mesh of k-points."}, "known_errors": ["This sort missed our check against the temperatures at which chlorosilanes and TiCl₄ begin to etch fluoride powders, which tests only an order. Over 17 cases, the energy of an atom's whole removal from one flat face in r²SCAN+rVV10 put 28 of 38 like pairs (74%) in the measured order, where the mark was 75% and chance gives 50%. Those cases rest on seven slabs, and no other ligand or sort of surface was tested.", "A search with twice the effort and another seed led DFT to a form of one of the changed surfaces over 0.1 eV lower in 11 of 46 repeated cases (by up to 1.33 eV). Those repeats were made without any deeper search. On halides, slabs with 1.5 to 2.1 times the atoms changed 12 cases' energies by 0.076 eV on average (2.1% of their mean size), and by at most 0.22. VASP, on the same structures and where it found the same total moments, changed 26 cases' energies by 0.035 eV on average (1.3% of their mean size), and by at most 0.18. A finer k-mesh changed 24 cases' energies by 0.007 eV on average (0.2% of their mean size), and by at most 0.08.", "With two or more ligands on the atom, one search alone can miss a far lower form. ", "Molecules and crystals passed our check of the changes between like cases, against measured or tabulated enthalpies, which include the vibrations that these energies lack. r²SCAN+rVV10's mean errors, with their shares of the enthalpies' mean size, were 0.17 eV (5%) for 19 sublimations of halides, 0.10 eV (9%) for 13 gaseous dimers and adducts, 0.31 eV (33%) for 9 gas reactions that each exchange two to four F for Cl (half of it from InF₃ alone) and 0.33 eV (35%) for 4 reactions that form gaseous acetylacetonates. In the first two groups its values mostly lie above the enthalpies. On r²SCAN+rVV10's structures the four shares were 4, 8, 50 and 52% in HSE06-D3(BJ); 11, 10, 39 and 46% in rev-vdW-DF2; 43, 42, 41 and 53% in RPBE; 4, 5, 35 and 24% in ωB97M-V.", "Energies are electronic ones, extrapolated to no smearing, with no zero-point, thermal or entropy terms and no spin–orbit coupling. They hold for this slab and coverage, and the slab's size wasn't varied for this case.", "These are differences between minima. No barrier was calculated, nor any decomposition of the ligands, and each gas is the one written molecule, though some would condense or form larger ones."], "values": [{"quantity": "energy to take up the last ligand from its acid", "definition": "[the starting surface] + CH₃OH → [the surface with 1 OCH₃ on its La atom and 1 F fewer] + HF", "eV": {"r²SCAN+rVV10": 0.56, "HSE06-D3(BJ)": 0.49, "rev-vdW-DF2": 0.5, "RPBE": 0.79, "ωB97M-V": 0.52}, "agreement": "The 4 methods with dispersion agree on the sign, and span 0.07 eV, or 13% of r²SCAN+rVV10's value. RPBE, without dispersion, has the same sign as r²SCAN+rVV10."}, {"quantity": "energy for the atom to leave with its ligands", "definition": "[the surface with 1 OCH₃ on its La atom and 1 F fewer] → [the surface without its La atom and 3 F] + LaF₂(OCH₃)", "eV": {"r²SCAN+rVV10": 6.39, "HSE06-D3(BJ)": 5.98, "rev-vdW-DF2": 5.42, "RPBE": 2.91, "ωB97M-V": 6.62}, "agreement": "The 4 methods with dispersion agree on the sign, and span 1.20 eV, or 19% of r²SCAN+rVV10's value. RPBE, without dispersion, has the same sign as r²SCAN+rVV10."}, {"quantity": "energy for the atom to leave as its plain halide", "definition": "[the starting surface] → [the surface without its La atom and 3 F] + LaF₃", "eV": {"r²SCAN+rVV10": 6.3, "HSE06-D3(BJ)": 5.88, "rev-vdW-DF2": 5.32, "RPBE": 3.04, "ωB97M-V": 6.5}, "agreement": "The 4 methods with dispersion agree on the sign, and span 1.18 eV, or 19% of r²SCAN+rVV10's value. RPBE, without dispersion, has the same sign as r²SCAN+rVV10."}, {"quantity": "energy of the whole removal from this site", "definition": "[the starting surface] + CH₃OH → [the surface without its La atom and 3 F] + LaF₂(OCH₃) + HF", "eV": {"r²SCAN+rVV10": 6.94, "HSE06-D3(BJ)": 6.47, "rev-vdW-DF2": 5.92, "RPBE": 3.7, "ωB97M-V": 7.13}, "agreement": "The 4 methods with dispersion agree on the sign, and span 1.21 eV, or 17% of r²SCAN+rVV10's value. RPBE, without dispersion, has the same sign as r²SCAN+rVV10."}, {"quantity": "energy of the whole removal from the bulk crystal", "definition": "[one La atom's share of the bulk crystal] + CH₃OH → LaF₂(OCH₃) + HF", "eV": {"r²SCAN+rVV10": 5.21, "HSE06-D3(BJ)": 5.0, "rev-vdW-DF2": 4.53, "RPBE": 3.03, "ωB97M-V": 5.37}, "agreement": "The 4 methods with dispersion agree on the sign, and span 0.84 eV, or 16% of r²SCAN+rVV10's value. RPBE, without dispersion, has the same sign as r²SCAN+rVV10."}, {"quantity": "energy to take up the last ligand from another reagent", "definition": "[the starting surface] + Si(CH₃)₃(OCH₃) → [the surface with 1 OCH₃ on its La atom and 1 F fewer] + SiF(CH₃)₃", "eV": {"r²SCAN+rVV10": 0.01, "HSE06-D3(BJ)": -0.02, "rev-vdW-DF2": 0.0, "RPBE": 0.17, "ωB97M-V": 0.0}, "agreement": "The 4 methods with dispersion lie on both sides of zero, and span 0.03 eV."}, {"quantity": "energy of the whole removal from this site by that reagent", "definition": "[the starting surface] + Si(CH₃)₃(OCH₃) → [the surface without its La atom and 3 F] + LaF₂(OCH₃) + SiF(CH₃)₃", "eV": {"r²SCAN+rVV10": 6.39, "HSE06-D3(BJ)": 5.96, "rev-vdW-DF2": 5.42, "RPBE": 3.08, "ωB97M-V": 6.62}, "agreement": "The 4 methods with dispersion agree on the sign, and span 1.20 eV, or 19% of r²SCAN+rVV10's value. RPBE, without dispersion, has the same sign as r²SCAN+rVV10."}], "states": {"about": "All of these are r²SCAN+rVV10's, unless a key names another method. An atom's number is its place in the cell, and a bonded neighbour is any atom within about 1.3 times the sum of the covalent radii. A slab's gap and edges are those of the whole thin slab at its k-points, surface states and underside included, so they aren't the material's own. Where a molecule has no bound empty level, its LUMO is a state of its box. The dipole is the whole cell's, and is positive where its positive end is on top. Numbers differ from state to state. Positions are those of the reacting atom, its ligands and their bonded neighbours, or of the atoms around a vacancy, with the vacuum along +z.", "each": [{"state": "the starting surface", "formula": "La₂₇F₈₁", "bonded_neighbours_Å": {"La27": "9 F at 2.37 to 2.97"}, "bonds_that_tie_it_to_the_surface_Å": {"La27": [2.37, 2.41, 2.42, 2.43, 2.48, 2.49, 2.51, 2.59, 2.97]}, "bader_charges_e": {"La27": 2.39}, "gap_eV": {"r²SCAN+rVV10": 6.93, "HSE06-D3(BJ)": 9.03}, "band_edges_from_the_vacuum_eV": {"r²SCAN+rVV10": {"highest_filled": -8.97, "lowest_empty": -2.04}, "HSE06-D3(BJ)": {"highest_filled": -10.04, "lowest_empty": -1.01}}, "dipole_e_Å": 0.01, "positions_Å": "La27 4.07 2.27 14.47; F65 6.55 1.16 13.26; F75 4.26 2.13 12.07; F83 3.93 4.47 13.26; F84 1.91 1.52 13.26; F85 4.13 0.00 13.67; F86 2.06 3.58 15.10; F87 6.19 3.58 14.66; F98 5.65 0.96 15.67; F99 2.54 0.83 15.67"}, {"state": "the surface with 1 OCH₃ on its La atom and 1 F fewer", "formula": "La₂₇CH₃OF₈₀", "other_starts_relaxed_by_dft_lie_higher_by_eV": [0.0, 0.0, 0.01], "bonded_neighbours_Å": {"La27": "8 F at 2.41 to 2.85, O108 2.50"}, "bonds_that_tie_it_to_the_surface_Å": {"La27": [2.41, 2.43, 2.45, 2.46, 2.48, 2.5, 2.63, 2.85]}, "ligands'_bonds_to_metal_atoms_Å": ["OCH₃: O108–La7 2.59, O108–La19 2.82, O108–La27 2.50"], "rise_from_its_starting_place_Å": 0.0, "bader_charges_e": {"La27": 2.38, "O108": -1.25, "sum over the ligands": -0.72}, "gap_eV": {"r²SCAN+rVV10": 5.24, "HSE06-D3(BJ)": 6.91}, "band_edges_from_the_vacuum_eV": {"r²SCAN+rVV10": {"highest_filled": -7.02, "lowest_empty": -1.78}, "HSE06-D3(BJ)": {"highest_filled": -7.82, "lowest_empty": -0.91}}, "dipole_e_Å": 0.2, "positions_Å": "La7 6.16 -1.08 14.45; La19 8.28 2.30 14.50; La27 4.06 2.38 14.47; F75 4.30 2.15 12.07; F83 3.69 4.44 13.17; F84 1.89 1.47 13.31; F85 4.19 0.07 13.68; F86 1.97 3.57 15.14; F87 6.20 3.59 14.12; F97 4.32 5.00 15.56; F98 2.69 0.86 15.74; O108 5.94 1.22 15.64; C109 5.89 0.89 17.02; H110 6.39 1.65 17.63; H111 4.87 0.77 17.37; H112 6.42 -0.06 17.22"}, {"state": "CH₃OH", "formula": "CH₄O", "bonded_neighbours_Å": {"H1": "O2 0.96"}, "bader_charges_e": {"H1": 0.56, "O2": -1.11}}, {"state": "HF", "formula": "HF", "bonded_neighbours_Å": {"H1": "F2 0.92"}, "bader_charges_e": {"H1": 0.72, "F2": -0.72}}, {"state": "the surface without its La atom and 3 F", "formula": "La₂₆F₇₈", "other_starts_relaxed_by_dft_lie_higher_by_eV": [0.05, 0.15], "bonded_neighbours_Å": {"F82": "La15 2.37, La26 2.47, La14 2.67", "F73": "La25 2.37, La26 2.58, La24 2.66", "F81": "La5 2.45, La24 2.46, La22 2.61", "F94": "La7 2.43, La19 2.55, La25 2.61", "F84": "La19 2.33, La22 2.37", "F83": "La7 2.31, La14 2.42", "F95": "La14 2.32, La15 2.37", "La15": "8 F at 2.37 to 2.96"}, "gap_eV": {"r²SCAN+rVV10": 6.39, "HSE06-D3(BJ)": 8.53}, "dipole_e_Å": 0.2, "positions_Å": "La15 0.14 2.26 14.46; F73 4.30 2.24 11.92; F81 4.04 4.77 13.41; F82 2.01 1.29 13.35; F83 4.10 -0.75 15.29; F84 -5.83 3.83 15.07; F94 6.53 1.07 13.49; F95 1.17 0.60 15.81"}, {"state": "LaF₂(OCH₃)", "formula": "LaCH₃OF₂", "bonded_neighbours_Å": {"La1": "F3 2.12, F2 2.12, O4 2.13"}, "bader_charges_e": {"La1": 2.2, "F2": -0.76, "F3": -0.76, "O4": -1.25}, "homo_lumo_gap_eV": {"r²SCAN+rVV10": 4.82, "HSE06-D3(BJ)": 5.35}, "positions_Å": "La1 6.94 7.77 8.23; F2 6.62 6.35 9.76; F3 6.16 9.69 8.68; O4 8.97 7.84 7.58; C5 10.34 7.94 7.32; H6 10.54 7.79 6.25; H7 10.90 7.18 7.88; H8 10.73 8.92 7.60"}, {"state": "LaF₃", "formula": "LaF₃", "bonded_neighbours_Å": {"La1": "F2 2.10, F3 2.10, F4 2.10"}, "bader_charges_e": {"La1": 2.24, "F4": -0.75}}, {"state": "Si(CH₃)₃(OCH₃)", "formula": "SiC₄H₁₂O", "bonded_neighbours_Å": {"Si1": "O14 1.65, C6 1.86, C10 1.87, C2 1.87"}, "bader_charges_e": {"Si1": 3.05, "C10": -0.73, "O14": -1.42}}, {"state": "SiF(CH₃)₃", "formula": "SiC₃H₉F", "bonded_neighbours_Å": {"Si1": "F2 1.61, C11 1.86, C3 1.86, C7 1.86"}, "bader_charges_e": {"Si1": 3.06, "F2": -0.88, "C11": -0.75}}]}, "run_times": ["r²SCAN+rVV10 relaxation in our DFT code, with the learned potential PET-MAD choosing the steps, 11 runs (104 to 112 atoms): 36 to 367 s each on 16 vCPUs (AMD EPYC, Intel Xeon).", "r²SCAN+rVV10 single point in our DFT code, with a search for lower electronic states, 11 runs (104 to 112 atoms): 54 to 244 s each on 16 vCPUs (AMD EPYC, Intel Xeon).", "search for low forms with the learned potential PET-MAD and D3(BJ), 5 runs (104 to 112 atoms): 1,548 to 3,701 s each on 16 vCPUs (AMD EPYC, Intel Xeon).", "search for low forms with the learned potential PET-MAD and D3(BJ) (108 atoms): 1,878 s on 32 vCPUs (AMD EPYC).", "rev-vdW-DF2 single point in our DFT code, with a search for lower electronic states, 4 runs (104 to 112 atoms): 42 to 154 s each on 16 vCPUs (AMD EPYC, Intel Xeon).", "RPBE single point in our DFT code, with a search for lower electronic states, 4 runs (104 to 112 atoms): 34 to 84 s each on 16 vCPUs (AMD EPYC, Intel Xeon).", "HSE06-D3(BJ) single point in our DFT code, with a search for lower electronic states, 2 runs (104 to 108 atoms): 15 to 16 s each on one H100.", "ωB97M-V single point in our DFT code, with a search for lower electronic states, 3 runs (104 to 108 atoms): 33 to 36 s each on one H200.", "HSE06-D3(BJ) single point in our DFT code, with a search for lower electronic states (112 atoms): 334 s on 16 vCPUs (AMD EPYC).", "ωB97M-V single point in our DFT code, with a search for lower electronic states (112 atoms): 4,153 s on 16 vCPUs (Intel Xeon).", "search for a molecule's low forms with the learned potential OrbMol-v2, 6 runs (2 to 18 atoms): 9 to 34 s each on 8 vCPUs (AMD EPYC, Intel Xeon).", "r²SCAN+rVV10 relaxation of a molecule in our DFT code, with the learned potential OrbMol-v2 choosing the steps, 6 runs (2 to 18 atoms): 12 to 37 s each on 16 vCPUs (AMD EPYC, Intel Xeon).", "r²SCAN+rVV10 single point of a molecule in our DFT code, with a search for lower electronic states, 6 runs (2 to 18 atoms): 30 to 128 s each on 8 vCPUs (AMD EPYC, Intel Xeon).", "rev-vdW-DF2 single point of a molecule in our DFT code, with a search for lower electronic states, 6 runs (2 to 18 atoms): 18 to 36 s each on 8 vCPUs (AMD EPYC).", "RPBE single point of a molecule in our DFT code, with a search for lower electronic states, 6 runs (2 to 18 atoms): 9 to 21 s each on 8 vCPUs (AMD EPYC).", "HSE06-D3(BJ) single point of a molecule in our DFT code, with a search for lower electronic states, 4 runs (2 to 14 atoms): 19 to 38 s each on 8 vCPUs (AMD EPYC).", "ωB97M-V single point of a molecule in our DFT code, with a search for lower electronic states, 3 runs (2 to 6 atoms): 66 to 84 s each on 8 vCPUs (AMD EPYC).", "HSE06-D3(BJ) single point of a molecule in our DFT code, with a search for lower electronic states (8 atoms): 40 s on 16 vCPUs (AMD EPYC).", "ωB97M-V single point of a molecule in our DFT code, with a search for lower electronic states (8 atoms): 160 s on 16 vCPUs (Intel Xeon).", "HSE06-D3(BJ) single point in our DFT code, with a search for lower electronic states (104 atoms): 16 s on one H200.", "HSE06-D3(BJ) single point of a molecule in our DFT code, with a search for lower electronic states (18 atoms): 10 s on one H200.", "ωB97M-V single point of a molecule in our DFT code, with a search for lower electronic states, 2 runs (14 to 18 atoms): 18 to 20 s each on one H200.", "a run of our DFT code that needed more memory (14 atoms): 55 s on 8 vCPUs (AMD EPYC).", "r²SCAN+rVV10 single point of the bulk crystal in our DFT code, with a search for lower electronic states (24 atoms): 11 s on 16 vCPUs (AMD EPYC).", "rev-vdW-DF2 single point of the bulk crystal in our DFT code, with a search for lower electronic states (24 atoms): 9 s on 16 vCPUs (AMD EPYC).", "RPBE single point of the bulk crystal in our DFT code, with a search for lower electronic states (24 atoms): 9 s on 16 vCPUs (AMD EPYC).", "HSE06-D3(BJ) single point of the bulk crystal in our DFT code, with a search for lower electronic states (24 atoms): 364 s on 16 vCPUs (AMD EPYC).", "ωB97M-V single point of the bulk crystal in our DFT code, with a search for lower electronic states (24 atoms): 36 s on one H200."]}